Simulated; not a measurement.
{"material": "monolayer HfS₂ on W(100)", "family": "contacts to monolayer semiconductors", "design": {"channel": "HfS2", "contact": "W", "face": "(100)"}, "system": "monolayer HfS₂ on W(100)", "channel": "HfS₂", "contact": "W", "contact_structure": "bcc", "contact_face": "(100)", "method": "One unstrained sheet on a slab of the contact, relaxed in r²SCAN+rVV10 by our DFT code, with 0.1 eV of Gaussian smearing, from a structure that the learned potential PET-MAD had chosen and relaxed. The free sheet's HSE06 band edges, with spin–orbit shifts from r²SCAN in VASP, are placed by the electrostatic potential at the sheet's innermost atoms. The values are the cells' weighted mean.", "check_against_measurements": {"summary": "Against published spectra of 18 monolayers on clean conductors (such as those of Bruix et al.), hole barriers were 0.20 eV off (root mean square, and 0.64 at worst), and the change from one channel to another 0.13 eV off, while three monolayer transistors' electron barriers (Xing et al. and Liu et al.) were 0.16 to 0.63 eV under the calculated ones. The change from one contact to another is much less sure: in those spectra it was 0.23 eV off, no better than predicting no change (0.20), and in devices, mostly of thicker flakes that were calculated as one sheet, it was 0.34 eV off against 0.42, a gain that rests on one laboratory's series, with only 5 of 14 large calculated changes measured at half their size or more. One more measured contact gave no result, as its relaxation didn't settle. A later comparison, with one spectrum each of MoSSe, WSSe, PtTe₂, phosphorene, arsenene and PbI₂ (such as that of Sakano et al.), was worse: their hole barriers were 0.38 eV off (0.73 for phosphorene), and a change of channel 0.41 eV, against 0.73 for predicting none. Beyond those, only the dichalcogenides of Mo and W, PtSe₂, InSe and GaSe were compared. The other properties, the metallic compounds and most of the other contacts weren't.", "properties": {"electron barrier": {"bar": "missed, with an error of 0.23 eV in a change of contact in spectra, against 0.20 for predicting no change, though it met the bar in devices and, over all the spectra, for a change of channel", "least_change_taken_as_resolved": "0.45 eV"}, "hole barrier": {"bar": "missed, with an error of 0.23 eV in a change of contact in spectra, against 0.20 for predicting no change, though it met the bar in devices and, over all the spectra, for a change of channel", "least_change_taken_as_resolved": "0.45 eV"}}, "failed": {"a barrier's change between two contacts, against spectra": "an error in a change of 0.23 eV, against a bar of 0.40 and 0.20 for predicting no change, though it beat that against devices"}}, "limits": "This is an ideal, clean and static contact to an undoped sheet, unlike a metal that is evaporated straight onto one. The free sheet's edges are moved rigidly, which leaves out the contact's screening of the gap and the mixing of their states. Barriers read from transistors can be far lower. Only pure Fe, Co and Ni have spin, and no charge density wave is looked for. The sheet can shift one thin slab's work function by up to about 0.3 eV.", "caution": "Some of these results are doubtful; see the notes after them.", "definitions": "The electron barrier is the sheet's conduction edge less the Fermi level, and the hole barrier the Fermi level less its valence edge. The spacing is between the two facing planes of atoms. The work of separation parts the two without letting either relax.", "free_sheet": {"structure": "1T", "lattice_A": [3.633, 3.633], "ionisation_energy_eV": 6.946, "electron_affinity_eV": 4.893}, "values": {"electron_barrier_eV": 0.409, "hole_barrier_eV": 1.645, "work_function_of_slab_underside_eV": 4.199, "vacuum_level_change_on_adding_sheet_eV": 0.912, "rigid_work_of_separation_J_per_m2": 2.493, "spacing_between_outer_planes_A": 1.943}, "cells": [{"contact_thickness": "6 planes", "contact_strains": [0.0056, -0.0047], "area_A2": 80.02, "weight": 0.5, "values": {"electron_barrier_eV": 0.379, "hole_barrier_eV": 1.674, "work_function_of_slab_underside_eV": 4.209, "vacuum_level_change_on_adding_sheet_eV": 0.909, "rigid_work_of_separation_J_per_m2": 2.273, "spacing_between_outer_planes_A": 2.214}, "largest_force_eV_per_A": 0.029, "structure_from_learned_potential": {"cell_A": [[0.0, 6.293, 0.0], [-12.716, -3.146, 0.0], [0.0, 0.0, 26.858]], "symbols": ["Hf", "S", "S", "Hf", "S", "S", "Hf", "S", "S", "Hf", "S", "S", "Hf", "S", "S", "Hf", "S", "S", "Hf", "S", "S", "W", "W", "W", "W", "W", "W", "W", "W", "W", "W", "W", "W", "W", "W", "W", "W", "W", "W", "W", "W", "W", "W", "W", "W", "W", "W", "W", "W", "W", "W", "W", "W", "W", "W", "W", "W", "W", "W", "W", "W", "W", "W", "W", "W", "W", "W", "W", "W"], "positions_A": [[-15.86, 2.31, 18.369], [-15.852, 4.358, 19.856], [-14.095, 3.379, 16.807], [-12.273, 2.292, 18.405], [-12.19, 4.363, 19.857], [-10.463, 3.343, 16.921], [-14.01, 5.426, 18.489], [-14.069, 7.546, 19.84], [-12.174, 6.461, 16.98], [-8.64, 2.271, 18.468], [-8.533, 4.383, 19.854], [-6.814, 3.308, 16.989], [-10.347, 5.422, 18.457], [-10.46, 7.527, 19.855], [-8.524, 6.495, 16.899], [-4.973, 2.281, 18.49], [-4.932, 4.399, 19.839], [-3.133, 3.297, 17.008], [-6.726, 5.441, 18.396], [-6.794, 7.506, 19.858], [-4.912, 6.524, 16.796], [-0.079, 0.02, 14.718], [-3.187, 0.031, 14.807], [-6.288, 0.02, 14.737], [-9.472, 0.004, 14.666], [0.027, 3.145, 14.63], [-3.178, 3.141, 14.616], [-6.379, 3.145, 14.625], [-9.596, 3.151, 14.659], [-1.588, 4.727, 13.25], [-4.766, 4.729, 13.255], [-7.947, -1.573, 13.237], [-11.128, -1.578, 13.23], [-1.591, 1.566, 13.228], [-4.764, 1.565, 13.231], [-7.942, 1.569, 13.228], [-11.123, 1.572, 13.235], [-3.179, 3.146, 11.564], [-6.358, 3.146, 11.564], [-9.537, 3.146, 11.564], [0.0, 6.293, 11.564], [-3.179, 0.0, 11.564], [-6.358, 0.0, 11.564], [-9.537, 0.0, 11.564], [0.0, 3.146, 11.564], [-4.769, 1.573, 10.062], [-7.948, 1.573, 10.062], [-11.127, 1.573, 10.062], [-1.59, 4.72, 10.062], [-4.769, 4.72, 10.062], [-7.948, -1.573, 10.062], [-11.127, -1.573, 10.062], [-1.59, 1.573, 10.062], [-6.358, 0.0, 8.381], [-9.537, 0.0, 8.381], [0.0, 3.146, 8.381], [-3.179, 3.146, 8.381], [-6.358, 3.146, 8.381], [-9.537, 3.146, 8.381], [0.0, 0.0, 8.381], [-3.179, 0.0, 8.381], [-7.948, -1.573, 7.0], [-11.127, -1.573, 7.0], [-1.59, 1.573, 7.0], [-4.769, 1.573, 7.0], [-7.948, 1.573, 7.0], [-11.127, 1.573, 7.0], [-1.59, 4.72, 7.0], [-4.769, 4.72, 7.0]]}, "structure_after_dft": {"cell_A": [[0.0, 6.293, 0.0], [-12.716, -3.146, 0.0], [0.0, 0.0, 26.858]], "symbols": ["Hf", "S", "S", "Hf", "S", "S", "Hf", "S", "S", "Hf", "S", "S", "Hf", "S", "S", "Hf", "S", "S", "Hf", "S", "S", "W", "W", "W", "W", "W", "W", "W", "W", "W", "W", "W", "W", "W", "W", "W", "W", "W", "W", "W", "W", "W", "W", "W", "W", "W", "W", "W", "W", "W", "W", "W", "W", "W", "W", "W", "W", "W", "W", "W", "W", "W", "W", "W", "W", "W", "W", "W", "W"], "positions_A": [[-15.873, 2.365, 18.395], [-15.868, 4.457, 19.821], [-14.126, 3.438, 16.804], [-12.29, 2.368, 18.38], [-12.227, 4.452, 19.804], [-10.464, 3.431, 16.899], [-14.044, 5.536, 18.442], [-14.073, 7.605, 19.843], [-12.212, 6.563, 16.945], [-8.658, 2.362, 18.412], [-8.555, 4.456, 19.82], [-6.808, 3.417, 16.953], [-10.371, 5.506, 18.418], [-10.473, 7.607, 19.812], [-8.557, 6.566, 16.894], [-4.982, 2.389, 18.456], [-4.954, 4.46, 19.85], [-3.159, 3.421, 16.972], [-6.743, 5.514, 18.393], [-6.804, 7.601, 19.81], [-4.916, 6.59, 16.811], [-0.186, 0.023, 14.706], [-3.187, 0.047, 14.892], [-6.16, 0.024, 14.716], [-9.441, 0.019, 14.662], [0.079, 3.14, 14.61], [-3.173, 3.137, 14.61], [-6.434, 3.143, 14.609], [-9.628, 3.161, 14.655], [-1.59, 4.715, 13.225], [-4.766, 4.715, 13.226], [-7.954, -1.566, 13.217], [-11.13, -1.572, 13.206], [-1.598, 1.582, 13.205], [-4.76, 1.583, 13.206], [-7.945, 1.574, 13.206], [-11.122, 1.581, 13.215], [-3.179, 3.146, 11.571], [-6.358, 3.146, 11.571], [-9.537, 3.146, 11.571], [0.0, 6.293, 11.571], [-3.179, 0.0, 11.571], [-6.358, 0.0, 11.571], [-9.537, 0.0, 11.571], [0.0, 3.146, 11.571], [-4.769, 1.573, 10.054], [-7.948, 1.573, 10.054], [-11.127, 1.573, 10.054], [-1.59, 4.72, 10.054], [-4.769, 4.72, 10.054], [-7.948, -1.573, 10.054], [-11.127, -1.573, 10.054], [-1.59, 1.573, 10.054], [-6.358, 0.0, 8.411], [-9.537, 0.0, 8.411], [0.0, 3.146, 8.411], [-3.179, 3.146, 8.411], [-6.358, 3.146, 8.411], [-9.537, 3.146, 8.411], [0.0, 0.0, 8.411], [-3.179, 0.0, 8.411], [-7.948, -1.573, 7.025], [-11.127, -1.573, 7.025], [-1.59, 1.573, 7.025], [-4.769, 1.573, 7.025], [-7.948, 1.573, 7.025], [-11.127, 1.573, 7.025], [-1.59, 4.72, 7.025], [-4.769, 4.72, 7.025]]}}, {"contact_thickness": "7 planes", "contact_strains": [0.0056, -0.0047], "area_A2": 80.02, "weight": 0.5, "values": {"electron_barrier_eV": 0.438, "hole_barrier_eV": 1.615, "work_function_of_slab_underside_eV": 4.19, "vacuum_level_change_on_adding_sheet_eV": 0.916, "rigid_work_of_separation_J_per_m2": 2.714, "spacing_between_outer_planes_A": 1.673}, "largest_force_eV_per_A": 0.034, "structure_from_learned_potential": {"cell_A": [[0.0, 6.293, 0.0], [-12.716, -3.146, 0.0], [0.0, 0.0, 28.088]], "symbols": ["Hf", "S", "S", "Hf", "S", "S", "Hf", "S", "S", "Hf", "S", "S", "Hf", "S", "S", "Hf", "S", "S", "Hf", "S", "S", "W", "W", "W", "W", "W", "W", "W", "W", "W", "W", "W", "W", "W", "W", "W", "W", "W", "W", "W", "W", "W", "W", "W", "W", "W", "W", "W", "W", "W", "W", "W", "W", "W", "W", "W", "W", "W", "W", "W", "W", "W", "W", "W", "W", "W", "W", "W", "W", "W", "W", "W", "W", "W", "W", "W", "W"], "positions_A": [[-10.934, 0.3, 19.578], [-10.885, 2.45, 21.034], [-9.256, 1.514, 18.137], [-7.247, 0.379, 19.358], [-7.23, 2.473, 20.842], [-5.364, 1.399, 17.939], [-9.121, 3.571, 19.622], [-9.026, 5.674, 20.938], [-7.325, 4.55, 17.947], [-3.59, 0.421, 19.628], [-3.675, 2.523, 20.948], [-1.753, 1.39, 17.938], [-5.45, 3.514, 19.364], [-5.478, 5.616, 20.844], [-3.453, 4.659, 18.14], [-0.002, 0.388, 19.71], [0.007, 2.479, 21.088], [1.762, 1.391, 17.938], [-1.771, 3.441, 19.578], [-1.824, 5.592, 21.039], [0.003, 4.649, 18.194], [-0.001, 0.188, 16.456], [-3.167, 0.062, 16.34], [-6.406, -0.05, 16.32], [-9.575, -0.009, 16.302], [-0.003, 3.19, 16.289], [-3.144, 3.139, 16.304], [-6.309, 3.091, 16.324], [-9.551, 3.204, 16.335], [-1.603, 4.726, 14.825], [-4.802, 4.698, 14.797], [-7.996, -1.594, 14.759], [-11.147, -1.569, 14.751], [-1.566, 1.578, 14.752], [-4.716, 1.553, 14.758], [-7.91, 1.55, 14.794], [-11.11, 1.579, 14.824], [-3.179, 3.146, 13.186], [-6.358, 3.146, 13.186], [-9.537, 3.146, 13.186], [0.0, 6.293, 13.186], [-3.179, 0.0, 13.186], [-6.358, 0.0, 13.186], [-9.537, 0.0, 13.186], [0.0, 3.146, 13.186], [-4.769, 1.573, 11.601], [-7.948, 1.573, 11.601], [-11.127, 1.573, 11.601], [-1.59, 4.72, 11.601], [-4.769, 4.72, 11.601], [-7.948, -1.573, 11.601], [-11.127, -1.573, 11.601], [-1.59, 1.573, 11.601], [-6.358, 0.0, 10.049], [-9.537, 0.0, 10.049], [0.0, 3.146, 10.049], [-3.179, 3.146, 10.049], [-6.358, 3.146, 10.049], [-9.537, 3.146, 10.049], [0.0, 0.0, 10.049], [-3.179, 0.0, 10.049], [-7.948, -1.573, 8.396], [-11.127, -1.573, 8.396], [-1.59, 1.573, 8.396], [-4.769, 1.573, 8.396], [-7.948, 1.573, 8.396], [-11.127, 1.573, 8.396], [-1.59, 4.72, 8.396], [-4.769, 4.72, 8.396], [-9.537, 3.146, 7.0], [0.0, 6.293, 7.0], [-3.179, 0.0, 7.0], [-6.358, 0.0, 7.0], [-9.537, 0.0, 7.0], [0.0, 3.146, 7.0], [-3.179, 3.146, 7.0], [-6.358, 3.146, 7.0]]}, "structure_after_dft": {"cell_A": [[0.0, 6.293, 0.0], [-12.716, -3.146, 0.0], [0.0, 0.0, 28.088]], "symbols": ["Hf", "S", "S", "Hf", "S", "S", "Hf", "S", "S", "Hf", "S", "S", "Hf", "S", "S", "Hf", "S", "S", "Hf", "S", "S", "W", "W", "W", "W", "W", "W", "W", "W", "W", "W", "W", "W", "W", "W", "W", "W", "W", "W", "W", "W", "W", "W", "W", "W", "W", "W", "W", "W", "W", "W", "W", "W", "W", "W", "W", "W", "W", "W", "W", "W", "W", "W", "W", "W", "W", "W", "W", "W", "W", "W", "W", "W", "W", "W", "W", "W"], "positions_A": [[-10.897, 0.325, 19.36], [-10.904, 2.519, 20.857], [-9.087, 1.511, 18.094], [-7.276, 0.398, 19.57], [-7.287, 2.526, 20.969], [-5.568, 1.483, 18.053], [-9.06, 3.6, 19.531], [-9.14, 5.664, 20.931], [-7.134, 4.632, 18.058], [-3.649, 0.452, 19.532], [-3.564, 2.517, 20.93], [-1.828, 1.416, 17.777], [-5.429, 3.542, 19.57], [-5.42, 5.671, 20.97], [-3.622, 4.658, 18.095], [0.005, 0.481, 19.572], [0.005, 2.564, 20.897], [1.84, 1.414, 17.779], [-1.808, 3.472, 19.358], [-1.802, 5.666, 20.856], [0.005, 4.716, 18.095], [0.0, 0.122, 16.332], [-3.19, 0.017, 16.301], [-6.396, -0.003, 16.308], [-9.604, -0.042, 16.342], [-0.003, 3.108, 16.334], [-3.114, 3.11, 16.338], [-6.32, 3.142, 16.31], [-9.528, 3.157, 16.297], [-1.602, 4.714, 14.808], [-4.815, 4.713, 14.779], [-8.002, -1.579, 14.766], [-11.154, -1.573, 14.727], [-1.564, 1.574, 14.727], [-4.715, 1.568, 14.765], [-7.901, 1.566, 14.778], [-11.114, 1.566, 14.807], [-3.179, 3.146, 13.188], [-6.358, 3.146, 13.188], [-9.537, 3.146, 13.188], [0.0, 6.293, 13.188], [-3.179, 0.0, 13.188], [-6.358, 0.0, 13.188], [-9.537, 0.0, 13.188], [0.0, 3.146, 13.188], [-4.769, 1.573, 11.623], [-7.948, 1.573, 11.623], [-11.127, 1.573, 11.623], [-1.59, 4.72, 11.623], [-4.769, 4.72, 11.623], [-7.948, -1.573, 11.623], [-11.127, -1.573, 11.623], [-1.59, 1.573, 11.623], [-6.358, 0.0, 10.059], [-9.537, 0.0, 10.059], [0.0, 3.146, 10.059], [-3.179, 3.146, 10.059], [-6.358, 3.146, 10.059], [-9.537, 3.146, 10.059], [0.0, 0.0, 10.059], [-3.179, 0.0, 10.059], [-7.948, -1.573, 8.439], [-11.127, -1.573, 8.439], [-1.59, 1.573, 8.439], [-4.769, 1.573, 8.439], [-7.948, 1.573, 8.439], [-11.127, 1.573, 8.439], [-1.59, 4.72, 8.439], [-4.769, 4.72, 8.439], [-9.537, 3.146, 7.045], [0.0, 6.293, 7.045], [-3.179, 0.0, 7.045], [-6.358, 0.0, 7.045], [-9.537, 0.0, 7.045], [0.0, 3.146, 7.045], [-3.179, 3.146, 7.045], [-6.358, 3.146, 7.045]]}}], "notes_on_the_results": {"notes": ["the two cells' spacings differ by over 0.5 Å, so they are bound in unlike ways, and their mean is neither one's", "the sheet is bound by over 2 J/m², so mixed states probably fill its gap, and the barriers only say where the free sheet's edges would lie"]}, "run_times": ["starting structure from the learned potential PET-MAD, 2 runs (69 to 77 atoms): 44 to 58 s each on 16 vCPUs (AMD EPYC).", "r²SCAN+rVV10 relaxation in our DFT code, 2 runs (69 to 77 atoms): 324 to 894 s each on 16 vCPUs (AMD EPYC).", "r²SCAN+rVV10 single point in our DFT code, 2 runs (69 to 77 atoms): 92 to 140 s each on 60 vCPUs (AMD EPYC).", "r²SCAN+rVV10 single points on the whole and its two parts in our DFT code, 2 runs (69 to 77 atoms): 210 to 301 s each on 16 vCPUs (AMD EPYC, Intel Xeon)."]}